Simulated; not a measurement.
{"formula": "Ag2SbTeSe2", "space_group": "Cmc2_1", "property": "Bader charges", "method": {"name": "r²SCAN+rVV10, with Bader's analysis of the density", "program": "our DFT code", "known_error": "In our tests on over 100 crystals, our DFT code's and VASP's mean charges of an element differed by 0.01 e in the median, and by about 0.3 e at most, in perchlorates, where our DFT code's match a calculation with all the electrons."}, "notes": ["A Bader charge is not an oxidation state: in a salt it's usually smaller, and in an alloy it also counts how the atoms share the space.", "Our own script averages the atoms' charges, and gives any maximum of the density on a bond between two like atoms of a non-metal or metalloid to those atoms.", "Electrons between the atoms, as in an electride, count as an atom's unless the density has a maximum there.", "The values leave out spin–orbit coupling."], "structure": {"cell": {"a": 12.616, "b": 8.203, "c": 6.902}, "sites": [["Ag", "8b", 0.1807, 0.1491, 0], ["Sb", "4a", 0, 0.3139, 0.4548], ["Te", "4a", 0, 0.2999, 0.8601], ["Se", "8b", 0.17, 0.1523, 0.3784]], "relaxed_in": "r²SCAN+rVV10", "starting_structure": "a calculated one from the Alexandria database"}, "values": {"mean_charges_e": {"Ag": 0.29, "Sb": 0.8, "Te": -0.28, "Se": -0.56}, "mean_basin_volumes_Å3": {"Ag": 24.0, "Sb": 29.1, "Te": 39.9, "Se": 30.8}}, "ground_state": {"method": "r²SCAN+rVV10", "program": "our DFT code", "energy_above_hull_meV_per_atom": 145, "magnetic_order": "none"}, "run_times": {"this_property": ["Our DFT code, r²SCAN+rVV10 single point with Bader charges (12 atoms, 240 k-points): 25 s on 16 vCPUs (AMD EPYC)."]}}